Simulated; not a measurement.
{"formula": "Bi2(SeO3)3", "space_group": "P2_1/c", "property": "surface energy and band edges", "of": {"face": "(1 0 0)", "termination": "O, with Se at 0.73 Å beneath it as cut"}, "method": {"name": "r²SCAN on a slab, with HSE06 for the band edges that are marked so", "program": "dft", "known_error": "In our tests on ten faces, ionisation energies were on average 0.4 eV off in HSE06 and 0.8 in r²SCAN, and up to 1.1 and 1.7 too low (MgO), and seven faces' affinities 0.3 and 0.4 eV off on average, and up to 0.9 and 1.2; the surface energy is untested."}, "notes": ["The band edges are the crystal's own, and leave out the face's states in the gap.", "The cut breaks 5.5 Bi–O (2.49 Å) bonds per nm², for the two new faces together.", "The slab is bare and stoichiometric. A learned potential (PET-OMat) chose its cut and starting positions, from which r²SCAN relaxed it, with its middle held. A reconstruction may have been missed.", "The remaining notes are on the crystal's structure and ground state.", "With spin–orbit coupling a gap in r²SCAN is usually too narrow, so it needn't be nearer the real one than the gap without."], "caution": "Some of these results are doubtful; see the notes after them.", "structure": {"cell": {"a": 13.543, "b": 4.735, "c": 15.402, "beta": 117.67}, "sites": [["Bi", "4e", 0.1534, 0.1377, 0.3439], ["Bi", "4e", 0.3313, 0.1332, 0.6887], ["Se", "4e", 0.0682, 0.7165, 0.1234], ["Se", "4e", 0.3293, 0.6224, 0.5185], ["Se", "4e", 0.4286, 0.5934, 0.8673], ["O", "4e", 0.0452, 0.6505, 0.7181], ["O", "4e", 0.057, 0.0506, 0.4326], ["O", "4e", 0.1567, 0.0551, 0.6827], ["O", "4e", 0.2131, 0.7039, 0.4109], ["O", "4e", 0.288, 0.6789, 0.6061], ["O", "4e", 0.2976, 0.0359, 0.293], ["O", "4e", 0.3179, 0.2377, 0.0102], ["O", "4e", 0.4127, 0.5573, 0.3395], ["O", "4e", 0.4892, 0.0337, 0.3003]], "relaxed_in": "r²SCAN", "starting_structure": "a measured one from the Crystallography Open Database", "slab": {"atoms": 112, "thickness_A": 24.0, "surface_cell": {"a": 4.74, "b": 15.4, "gamma": 90.0}}}, "values": {"surface_energy_J_per_m2": 0.23, "ionisation_energy_eV": 6.87, "electron_affinity_eV": 2.88, "ionisation_energy_hse06_eV": 7.38, "electron_affinity_hse06_eV": 2.61, "gap_at_face_eV": 3.84, "empty_surface_states_below_conduction_bottom_eV": 0.15, "tensile_surface_stress_averaged_over_directions_N_per_m": 0.4, "outer_atoms_move_out_from_slab_middle_A": {"O": -0.07}}, "ground_state": {"method": "r²SCAN", "program": "dft", "energy_above_hull_meV_per_atom": 0, "magnetic_order": "none"}, "notes_on_the_results": {"notes": ["The surface stress isn't converged with thickness: a thinner slab gives -0.4 N/m.", "The values leave out spin–orbit coupling, which takes the crystal's gap from 3.98 to 3.26 eV, and can move both band edges.", "The remaining notes are on the crystal's structure and ground state.", "The ground state's band edges weren't searched for again with spin–orbit coupling, so its gap with that may be too wide.", "Without spin–orbit coupling, a wide gap in r²SCAN of an oxide of Bi is typically within about 10% of the measured edge of absorption."]}, "run_times": {"this_property": ["The learned potential PET-OMat, first guess at the structure, which DFT may not use (56 atoms): 11 s on 4 vCPUs (AMD EPYC).", "The learned potential PET-OMat, screening and relaxations of candidate slabs, 4 runs: from 3.0 min (at most 128 atoms, 1 face) to 12 min (at most 200 atoms, 6 faces) on 16 vCPUs (Intel Xeon), summing to 25 min.", "r²SCAN relaxation in a fixed cell, 6 runs (8 k-points, cell with vacuum): from 48 s (56 atoms, 7 steps) to 3.6 min (112 atoms, 8 steps) on 16 vCPUs (AMD EPYC), summing to 11 min.", "r²SCAN single point, 10 runs: from 12 s (56 atoms, 3 k-points, cell with vacuum) to 74 s (112 atoms, 10 k-points, cell with vacuum) on 16 vCPUs (AMD EPYC), summing to 6.0 min.", "r²SCAN single point (56 atoms, 3 k-points, cell with vacuum): 22 s on 4 vCPUs (AMD EPYC).", "r²SCAN single point with band energies, 5 runs: from 12 s (56 atoms, 8 k-points, bands at 1 k-point) to 2.2 min (112 atoms, 10 k-points, bands at 22 k-points, cell with vacuum) on 16 vCPUs (AMD EPYC), summing to 6.7 min.", "HSE06 single point with band energies (56 atoms, 8 k-points, bands at 5 k-points): 68 s on 32 vCPUs (AMD EPYC).", "HSE06 single point, 2 runs (56 atoms, 3 k-points, cell with vacuum): 9.8 to 18 min each on 16 vCPUs (AMD EPYC).", "Together these used 21 vCPU-hours.", "These runs were for 3 cuts of its faces together."]}}